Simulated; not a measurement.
{"formula": "NH4Fe(HCO2)Cl2", "space_group": "C2/c", "property": "band gap and magnetic moments under pressure", "method": {"name": "r²SCAN+U+rVV10 (U = 2.5 eV on Fe), from cells of slightly less and more volume with the shape and atoms relaxed, at 0 K", "program": "dft", "known_error": "In our tests of r²SCAN on nine mostly stiff crystals without moments, the gap's dE/d ln V was on average 1.0 eV from the measured one and its dE/dP 7 meV per GPa, though a soft crystal's error per GPa can be many times that, and those tests say nothing of a magnet's slopes."}, "notes": ["Its molecules, chains or layers are only weakly bound to one another, so the modulus, and any slope per GPa, is rough.", "The remaining notes are on the crystal's structure and ground state.", "In our tests on oxides, the gap in r²SCAN with a U missed measured ones by 0.5 eV on average, and was about as often too wide as too narrow.", "r²SCAN+U+rVV10 can choose the wrong magnetic order, or give one to a crystal that really has none."], "caution": "Some of these results are doubtful; see the notes after them.", "values": {"gap_slope_with_pressure_meV_per_GPa": -15.5, "gap_slope_with_log_volume_eV": 0.33, "least_direct_gap_slope_with_log_volume_eV": 0.3, "log_moment_slope_with_log_volume": 0.0, "hydrostatic_bulk_modulus_GPa": 21.3}, "structure": {"cell": {"a": 7.842, "b": 11.04, "c": 6.912, "beta": 108.2}, "sites": [["N", "4e", 0, 0.3291, 0.25], ["H", "4e", 0, 0.6693, 0.25], ["H", "8f", 0.0182, 0.2757, 0.3779], ["H", "8f", 0.1089, 0.3843, 0.2675], ["Fe", "4a", 0, 0, 0], ["C", "4e", 0, 0.7686, 0.25], ["O", "8f", 0.0071, 0.1799, 0.59], ["Cl", "8f", 0.2326, 0.0466, 0.3324]], "relaxed_in": "r²SCAN+U+rVV10 (U = 2.5 eV on Fe)", "starting_structure": "a measured one from the Crystallography Open Database"}, "ground_state": {"method": "r²SCAN+U+rVV10", "program": "dft", "energy_above_hull_meV_per_atom": 47, "band_gap_eV": 3.12, "magnetic_order": "ferromagnetic", "kind_of_order_is_decided_in_this_method": false}, "notes_on_the_results": {"notes": ["With 2% less and more volume (steps of 0.02 in ln V), and the shape and atoms relaxed, in the same magnetic order, the pressure changes by +0.44 and −0.41 GPa, which is a bulk modulus of 21.3 GPa. Each 1% of volume changes a by 0.91%, b by −0.09% and c by 0.06%, and the angles too.", "The r²SCAN+U+rVV10 gap changes by −7 meV when squeezed and by +6 meV when stretched, so dE/d ln V is 0.33 eV and dE/dP is −15.5 meV per GPa.", "The least direct gap changes by −6 meV when squeezed and by +6 meV when stretched, so its dE/d ln V is 0.30 eV and its dE/dP is −14.2 meV per GPa.", "The integral of the spin density's size, which is 0.34 μB per atom, changes by 0.00% when squeezed and by 0.00% when stretched, so d ln m/d ln V is 0.00. The net moment doesn't change.", "Its elastic constants didn't settle whether the structure is mechanically stable, and these results are for it with its symmetry kept.", "A slope of under 1 eV in the volume is within the method's error, so even its sign is unsure.", "The remaining notes are on the crystal's structure and ground state.", "The magnetic order is undecided, since the lowest states are too close to rank with confidence."]}, "run_times": {"this_property": ["r²SCAN+U+rVV10 relaxation in a fixed cell, 9 runs (24 atoms, 150 k-points, spin-polarised): from 29 s (1 step) to 95 s (6 steps) on 16 vCPUs (AMD EPYC), summing to 8.6 min.", "r²SCAN+U+rVV10 single point with band energies, 3 runs (24 atoms, 150 k-points, spin-polarised): from 18 s to 32 s (both of those: bands at 57 k-points) on 16 vCPUs (AMD EPYC), summing to 79 s.", "Together these used 2.6 vCPU-hours."]}}